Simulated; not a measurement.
{"formula": "BaCu2F8", "space_group": "C2", "property": "Seebeck coefficient against doping and temperature", "of": {"carriers": "electrons"}, "method": {"name": "Boltzmann equation at a constant relaxation time, on r²SCAN's bands with spin–orbit coupling", "program": "The DFT code and BoltzTraP2 26.3.1", "known_error": "In our only tests with gaps over 1 eV in r²SCAN, on three oxides and TiCoSb, whose gaps reach 2.2 eV, it fell short of all 14 measured coefficients, typically by a third."}, "notes": ["BoltzTraP2 interpolated the bands from 72 k-points that symmetry leaves distinct, and misses further points near the edges by about 3 meV.", "Each mass is that of one parabolic band with as many electrons and the same conductivity or Seebeck coefficient. Those are of the electrons alone, and count the undoped crystal's own among them.", "The values without an axis are for grains of all orientations side by side. In so low a symmetry the axes are the conductivity's principal ones, which are found anew at each doping and temperature.", "While one sign of carrier conducts, the coefficient depends on how the relaxation time changes with energy, and not on its length. The second set of values has scattering in proportion to the density of states, which in doped crystals missed measurements by more, nearly always falling short, and sometimes had the wrong sign.", "Doping only moves the Fermi level in the static crystal's bands, which is crude at 10²¹ per cm³. Phonon drag and polarons are left out, and whether the crystal can be so doped or so heated isn't calculated.", "The remaining notes are on the crystal's structure and ground state.", "In our tests on oxides and fluorides of Cu or Ag that is beyond divalent, the gap in r²SCAN was typically 45 to 65% narrower than HSE06's, which may itself be too wide."], "caution": "Some of these results are doubtful; see the notes after them.", "structure": {"cell": {"a": 12.422, "b": 5.166, "c": 5.544, "beta": 112.14}, "sites": [["Ba", "2a", 0, 0, 0], ["Cu", "4c", 0.2479, 0.0694, 0.7447], ["F", "4c", 0.1072, 0.1801, 0.6924], ["F", "4c", 0.1096, 0.4564, 0.1944], ["F", "4c", 0.1922, 0.9054, 0.4419], ["F", "4c", 0.1947, 0.7482, 0.9613]], "relaxed_in": "r²SCAN", "starting_structure": "a calculated one from the Alexandria database"}, "values": {"net_doping_per_cm3": [1e+18, 1e+19, 1e+20, 1e+21], "seebeck_coefficient_microvolt_per_K": {"300 K": [-796, -597, -399, -202], "600 K": [-835, -637, -438, -238], "900 K": [-42, -602, -452, -252]}, "seebeck_coefficient_with_scattering_by_density_of_states_microvolt_per_K": {"300 K": [-744, -546, -350, -168], "600 K": [-817, -620, -422, -224], "900 K": [254, -546, -444, -245]}, "seebeck_coefficient_by_axis_microvolt_per_K": {"best conducting": {"300 K": [-795, -597, -398, -201], "600 K": [-830, -632, -434, -233], "900 K": [112, -589, -447, -246]}, "second": {"300 K": [-793, -594, -396, -199], "600 K": [-844, -646, -447, -247], "900 K": [94, -637, -461, -261]}, "third": {"300 K": [-799, -600, -402, -207], "600 K": [-832, -634, -435, -235], "900 K": [-591, -582, -449, -249]}}, "conductivity_over_relaxation_time_1e18_per_ohm_m_s": {"300 K": [0.0036, 0.036, 0.35, 3.3], "600 K": [0.0023, 0.023, 0.23, 2.1], "900 K": [0.0058, 0.017, 0.16, 1.5]}, "conductivity_over_relaxation_time_by_axis_1e18_per_ohm_m_s": {"best conducting": {"300 K": [0.0041, 0.041, 0.41, 3.8], "600 K": [0.0026, 0.026, 0.25, 2.4], "900 K": [0.0074, 0.019, 0.18, 1.7]}, "second": {"300 K": [0.0034, 0.034, 0.34, 3.1], "600 K": [0.0022, 0.021, 0.21, 2.0], "900 K": [0.0063, 0.017, 0.16, 1.5]}, "third": {"300 K": [0.0032, 0.032, 0.32, 2.9], "600 K": [0.0021, 0.021, 0.21, 2.0], "900 K": [0.0036, 0.016, 0.15, 1.4]}}, "undoped_seebeck_coefficient_microvolt_per_K": {"600 K": 214, "900 K": 220}, "undoped_seebeck_coefficient_with_scattering_by_density_of_states_microvolt_per_K": {"600 K": 565, "900 K": 464}, "undoped_seebeck_coefficient_by_axis_microvolt_per_K": {"best conducting": {"600 K": 407, "900 K": 356}, "second": {"600 K": 374, "900 K": 340}, "third": {"600 K": -569, "900 K": -456}}, "undoped_conductivity_over_relaxation_time_1e18_per_ohm_m_s": {"600 K": 8.3e-05, "900 K": 0.006}, "undoped_conductivity_over_relaxation_time_by_axis_1e18_per_ohm_m_s": {"best conducting": {"600 K": 0.00011, "900 K": 0.0082}, "second": {"600 K": 9.2e-05, "900 K": 0.0069}, "third": {"600 K": 4.6e-05, "900 K": 0.0029}}, "undoped_carriers_of_each_sign_per_cm3": {"600 K": 1.5e+16, "900 K": 1.3e+18}, "fermi_level_above_the_conduction_band_bottom_eV": {"300 K": [-0.18, -0.12, -0.06, 0.0], "600 K": [-0.42, -0.3, -0.18, -0.05], "900 K": [-0.62, -0.49, -0.31, -0.12]}, "conductivity_mass_in_electron_masses": {"300 K": [7.9, 7.9, 8.0, 8.6], "600 K": [12, 12, 12, 13], "900 K": [17, 17, 17, 18]}, "seebeck_mass_in_electron_masses": {"300 K": [10, 10, 10, 9.8], "600 K": [7.1, 7.1, 7.0, 6.6], "900 K": [5.3, 5.3, 5.2, 5.0]}, "highest_power_factor_over_relaxation_time_1e10_W_per_m_K2_s": {"300 K": 13, "600 K": 12, "900 K": 9.8}, "doping_at_that_power_factor_per_cm3": {"300 K": 1e+21, "600 K": 1e+21, "900 K": 1e+21}, "seebeck_coefficient_at_that_power_factor_microvolt_per_K": {"300 K": -202, "600 K": -238, "900 K": -252}, "gap_of_these_bands_eV": 1.25}, "ground_state": {"method": "r²SCAN", "program": "dft", "energy_above_hull_meV_per_atom": 64, "magnetic_order": "none"}, "notes_on_the_results": {"notes": ["The undoped crystal's own electrons and holes change the coefficient by 10 μV/K or more up to 10¹⁹ per cm³ at 900 K, and the second set's often at heavier doping and lower temperature too. Those values hang on the gap, and on giving electrons and holes the same relaxation time. r²SCAN usually makes a gap too narrow. HSE06 gives these bands a gap of 3.42 eV.", "The electrons are so heavy that they may hop rather than move in bands, which the calculation assumes.", "The bands have a gap of 1.25 eV, against a gap of 1.26 eV without spin–orbit coupling.", "Within 0.3 eV of their bottom, the conduction bands have minima at the zone-boundary point k = (0, 0, 0.5) (one valley), at a point near k = (0, 0.43, 0) (2 valleys, 0.01 eV higher), at the zone-boundary point k = (0, 0, 0.5) (one valley, 0.07 eV higher) and at the zone-boundary point k = (0.5, 0.5, 0) (2 valleys, 0.13 eV higher). Here k is in the reciprocal axes of the conventional cell. Valleys with a barrier of under 15 meV between them count as one.", "The undoped values hang on the gap, and the coefficient above all on the assumption that electrons and holes have the same relaxation time. At 600 K they hold only for a perfect crystal, since a real one's defects can outnumber so few carriers. At 600 K the coefficient can be tens of μV/K off, since the sums count no state over 18 kT from the Fermi level. At 300 K the gap is too wide for the sums to give them.", "The highest power factor is sought among the dopings of 10¹⁷ to 10²¹ per cm³ that give the coefficient the carriers' own sign, and leave the Fermi level within 0.5 eV of the gap. At 300, 600 and 900 K it is still rising at one of those limits."]}, "run_times": {"this_property": ["r²SCAN+SOC single point with band energies, 2 runs (11 atoms, 60 k-points): 20 s (bands at 40 k-points) and 24 s (bands at 72 k-points) on 16 vCPUs (AMD EPYC).", "BoltzTraP2, band interpolation and Boltzmann transport (11 atoms, 20 bands, 72 irreducible k-points): 9 s on 4 vCPUs (AMD EPYC).", "BoltzTraP2, band interpolation and search for valleys (11 atoms, 20 bands, 72 irreducible k-points): 3 s on 4 vCPUs (AMD EPYC).", "Together these used 13 vCPU-minutes."]}}